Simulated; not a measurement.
{"property": "capture of carriers at a defect's level", "host": "β-Ga₂O₃", "formula": "Ga2O3", "space_group": "C2/m", "defect": "Ca on a site of Ga", "symbol": "Ca_Ga", "level": "(0/-1)", "lies_on": "site 2 of Ga's 2 kinds (6 O at a mean 2.00 Å in the crystal)", "series": ["Capture at the levels of Ca_Ga in β-Ga₂O₃", "Capture at the (0/-1) level of Ca_Ga in β-Ga₂O₃, alone and with a neighbouring defect", "Capture at the (0/-1) level of defects on a site of Ga in β-Ga₂O₃", "Capture at the (0/-1) level of Ca on a cation's site, in several hosts"], "method": "Every value is calculated by DFT, and not measured, in our plane-wave PAW DFT code. Each is under its method's name: the screened hybrid HSE06; DD-r²SCAN, which is r²SCAN with a share of 1/ε∞ = 0.265 of unscreened exact exchange; the middle-range hybrid HISS; or plain r²SCAN, whose gap is too narrow. The cell has 170 sites, on r²SCAN's lattice, with one mean-value k-point and smooth cutoffs centred on 510 eV (HSE06 and HISS) and 540 eV (DD-r²SCAN and r²SCAN). Each charge's start came from a search of many sites, shapes and spins in r²SCAN and HSE06, on an earlier build. HSE06 relaxed those starts. To find two states that a downhill path joins, one charge's structure is then given the other charge and relaxed. Each method relaxed both states at those spins, and followed each along the line through the minima, with closed shells kept unpolarised. Lower electronic states were searched for at both minima's structures, and not at the other points. The points take a looser SCF tolerance than the default, which moved a test's energy by under 0.2 meV. Where the carrier leaves its orbital on the defect, the difference of the two curves is extended as a straight line. Levels have Kumagai and Oba's correction (Phys. Rev. B 89, 195205), and count from that method's own band edges. The ions beyond the cell are added, as a second vibration that a point charge displaces, to the relaxation energies, Huang–Rhys factors, light, barriers and cross-sections. Cross-sections follow Alkauskas, Yan and Van de Walle (Phys. Rev. B 90, 075202), on each method's anharmonic curves. All take HSE06's electron–phonon coupling with the bands within 26 meV of the edge, uncorrected for the cell's charge, and a point charge's Sommerfeld factor at HSE06's harmonic mean mass. That analysis is by our own code. There is no spin–orbit coupling, dispersion term, vibrational entropy or narrowing of the gap by vibrations.", "lab_check": {"result": "This kind missed most of the marks that were set before it was compared with measurements. Only its levels passed. The figures are HSE06's, mostly for Si, Ge and GaN, and no gate oxide or silicon nitride was checked.", "levels": "Passed in HSE06 and DD-r²SCAN, and missed in the other two. 55 of 57 were found, and missed by 0.13 eV on average (10% of the gap), and by up to 0.67. DD-r²SCAN's missed by 0.13, HISS's by 0.18 and r²SCAN's by 0.28. Differences within a host missed by 0.14 eV, which is 90% of their mean size, though those over 0.2 eV had the right sign in 93% of pairs. The only three in oxides (Ga₂O₃ and ZnO) were all about 0.4 eV too shallow (34 to 71% of their depth). HSE06's gaps of GaN and AlN are 8% too narrow, and the other hybrids' 5 to 16% too wide. Oxides' gaps may be further off.", "relaxation_energies": "Missed. 20 were too large by 0.17 eV on average (53% of the measured mean), as an offset and not a factor, and the other hybrids' were larger still. In GaN about 0.07 eV of that comes from how the measured ones are defined. Changes within a host were good to 28%, and those over 0.1 eV had the right sign in 96% of pairs. Ten phonon energies were 37% too low, largely as they leave out the ions beyond the cell.", "light": "Missed. All 16 energies were too low, by 0.45 eV on average (17%; DD-r²SCAN's missed by 12% and HISS's by 11%) and by up to 1.3 in ZnO, though changes over 0.2 eV within a host all had the right sign. Ten widths in GaN were within 11% on average, but their order was unreliable.", "cross_sections": "Missed badly. 30 of 44 got a value. The 16 that release under three times their relaxation energy were off by a median factor of 10, and by up to 10⁵. The other 14 were off by a median factor of about 6,000, and by up to 10¹⁰ or more, nearly all too low, as were all 7 at attractive centres.", "barriers": "Missed. The cross-sections' own had a value for only 11, which missed by 0.02 eV on average, or as much as their size. Of the 16 classical barriers on the curves, 8 were under 0.1 eV, and the rest were 0.12 to 2.3 eV. So a high barrier or a small cross-section here doesn't show that the real capture is slow."}, "known_error": "A random sample, of 69 levels of 25 defects, was repeated in HSE06 in a cell about twice as large, at one k-point. In gaps over 2 eV the levels moved by 0.3% of the gap on average, the relaxation energies by 1.5% of their mean and the barriers by 5% of theirs. In narrower gaps those were 1.3%, 7% and 27%, the last mostly in a few cases. Cross-sections typically moved under twofold, but at worst by over 10⁵ (in Ge). By the later, fuller set of those repeats, about one in nine distances between the minima, and one in seven Huang–Rhys factors, moved by 10% or more. Searching 26 crossings in all coordinates changed their barriers by about 20% of their mean, and lowered 5 by over 0.1 eV. In a small cell, VASP's HSE06 repeated 172 sums of the two relaxation energies to 0.3% of their mean in the wider gaps, and to 0.5% in the narrower. In one more it ended in another electronic state, and was 55% higher. A barrier that rests on an extended curve is rough. Searching 61 defects again, with three times the random moves, found a lower state at 7 of their 183 stable charges (4%).", "definitions": "Q is the mass-weighted distance along the straight line from the higher charge's minimum (x = 0) to the lower's (x = 1). A charge's relaxation energy is its energy at the other's structure above its own minimum. Its phonon energy is from the cell's curvature along Q about that minimum, and its Huang–Rhys factor counts the phonons in its relaxation. A barrier on the curves is the least classical energy at which the two states meet, with the carrier at its band's edge. Tunnelling or a crossing off the line can make a real activation energy far lower, and a repulsive centre's field adds to it. Marcus's is (released − λ)²/4λ, for the mean relaxation energy λ, where the two are within twofold. A capture is inverted if it releases more than the final charge's relaxation energy. Light's energies are vertical ones, between the level and that band's edge. They're given where they lie in the gap and both charges keep the carrier on the defect, and don't show that it glows. A width is at half height, for a Gaussian. It takes one vibration along the line for all those in the cell, and so is narrower than they would give wherever soft and stiff ones both take part. A cross-section is for direct capture by many phonons alone, into one final structure, and is the coefficient over √(3kT/m), with the density-of-states mass. It leaves out capture through excited or hydrogen-like states, other vibrations, Auger capture and light, so a real one can be far larger. The carrier is taken to be in its band, though many oxides trap holes by themselves. A host's atom between the sites, with an empty site beside it, has sometimes just swung aside by about 1 Å, with its bonds whole. A small v is a vacancy.", "notes_with_values_in_HSE06_unless_they_name_another_method": ["In this host HSE06 traps a hole with no defect, about 0.24 eV from its band's edge. So a defect binds one only by as much as its level is deeper than that.", "Some of these results are doubtful; see the notes after them."], "band_gap_eV": {"HSE06": 4.21, "DD-r²SCAN": 5.54, "HISS": 5.39, "r²SCAN": 3.02}, "level_above_valence_band_eV": {"HSE06": 0.77, "DD-r²SCAN": 1.56, "HISS": 1.39, "r²SCAN": 0.19}, "distance_between_the_minima_u½Å": {"HSE06": 2.79, "DD-r²SCAN": 2.93, "HISS": 2.99, "r²SCAN": 0.75}, "longest_move_of_an_atom_Å": {"HSE06": 0.23, "DD-r²SCAN": 0.24, "HISS": 0.24, "r²SCAN": 0.03}, "part_of_each_relaxation_energy_from_ions_beyond_the_cell_eV": 0.3, "states": [{"charge": 0, "net_spin_μB": 1, "structure_in_HSE06": "One Ca lies on a 6-fold site of Ga, with 6 O at 2.14 to 2.32 Å.", "relaxation_is_a_rough_one_from_an_extended_curve_in": "HSE06 and r²SCAN", "relaxation_energy_eV": {"HSE06": 0.91, "DD-r²SCAN": 1.21, "HISS": 1.33, "r²SCAN": 0.35}, "phonon_energy_meV": {"HSE06": 28, "DD-r²SCAN": 30, "HISS": 31, "r²SCAN": 28}, "Huang_Rhys_factor": {"HSE06": 25.0, "DD-r²SCAN": 34.0, "HISS": 37.0, "r²SCAN": 5.5}}, {"charge": -1, "net_spin_μB": 0, "structure_in_HSE06": "One Ca lies on a 6-fold site of Ga, with 6 O at 2.16 to 2.31 Å.", "relaxation_energy_eV": {"HSE06": 1.31, "DD-r²SCAN": 1.45, "HISS": 1.52, "r²SCAN": 0.39}, "phonon_energy_meV": {"HSE06": 35, "DD-r²SCAN": 36, "HISS": 36, "r²SCAN": 36}, "Huang_Rhys_factor": {"HSE06": 33.0, "DD-r²SCAN": 36.0, "HISS": 37.0, "r²SCAN": 6.2}}], "electron_capture": {"reaction": "Ca_Ga(0) + e⁻ → Ca_Ga(-1)", "centre": "neutral", "energy_released_eV": {"HSE06": 3.44, "DD-r²SCAN": 3.98, "HISS": 4.0, "r²SCAN": 2.83}, "barrier_rests_on_an_extended_curve_in": "r²SCAN", "barrier_on_the_curves_eV": {"r²SCAN": "over 2.5"}, "Marcus's_barrier_eV": {"HSE06": 1.22, "DD-r²SCAN": 1.32, "HISS": 1.17, "r²SCAN": "over 2.5"}, "emitted_light_eV": {"HSE06": 2.12, "DD-r²SCAN": 2.53, "HISS": 2.49, "r²SCAN": 2.45}, "its_width_at_0_K_eV": {"HSE06": 0.57, "DD-r²SCAN": 0.59, "HISS": 0.59, "r²SCAN": 0.39}, "absorbed_light_that_frees_the_carrier_eV": {"DD-r²SCAN": 5.19, "HISS": 5.33}, "direct_multiphonon_cross_section_at_300_K_cm²": {"HSE06": "under 1e-24", "DD-r²SCAN": "under 1e-24", "HISS": "under 1e-24", "r²SCAN": "under 1e-24"}, "in_HSE06": {"coupling_eV_per_u½Å": 0.004, "coupling_taken_at": "Ca_Ga(0)", "Sommerfeld_factor_at_300_K": 1.0}}, "hole_capture": {"reaction": "Ca_Ga(-1) + h⁺ → Ca_Ga(0)", "centre": "attractive", "energy_released_eV": {"HSE06": 0.77, "DD-r²SCAN": 1.56, "HISS": 1.39, "r²SCAN": 0.19}, "barrier_rests_on_an_extended_curve_in": "HSE06, DD-r²SCAN, HISS and r²SCAN", "barrier_on_the_curves_eV": {"HSE06": 0.01, "DD-r²SCAN": 0.02, "HISS": 0.0, "r²SCAN": 0.02}, "Marcus's_barrier_eV": {"HSE06": 0.03, "DD-r²SCAN": 0.01, "HISS": 0.0, "r²SCAN": 0.02}, "emitted_light_eV": {"DD-r²SCAN": 0.35, "HISS": 0.06}, "absorbed_light_that_frees_the_carrier_eV": {"HSE06": 2.08, "DD-r²SCAN": 3.01, "HISS": 2.9, "r²SCAN": 0.58}, "doubts_on_the_cross_section": "A value over 1.1e-14 cm² passes what s-wave scattering allows at 300 K, so it only shows that the capture is very fast.", "direct_multiphonon_cross_section_at_300_K_cm²": {"HSE06": 1.3e-12, "DD-r²SCAN": 9.1e-13, "HISS": 1.6e-12, "r²SCAN": 1.1e-13}, "its_range_among_the_hybrids_in_decades": 0.2, "in_HSE06": {"coupling_eV_per_u½Å": 0.038, "coupling_taken_at": "Ca_Ga(0)", "Sommerfeld_factor_at_300_K": 28.0, "coefficient_at_300_K_cm³_per_s": 7.9e-06, "cross_section_cm²": {"150 K": 2.9e-12, "450 K": 7.8e-13}, "its_activation_energy_near_300_K_eV": -0.03}}, "agreement_between_methods": {"the_level_lies": {"in the gap's lower half": "HSE06, DD-r²SCAN, HISS and r²SCAN"}, "the_lower_barrier_on_the_curves_is": {"the hole's": "HSE06, DD-r²SCAN, HISS and r²SCAN"}, "the_electron's_capture_is": {"inverted": "HSE06, DD-r²SCAN, HISS and r²SCAN"}, "the_hole's_capture_is": {"not inverted": "HSE06 and r²SCAN", "inverted": "DD-r²SCAN and HISS"}, "range_of_λ_among_the_hybrids_as_percent_of_its_mean": 24}, "atoms_in_HSE06": {"orbital_that_takes_the_carrier": "By Löwdin's projections at x = 0.5 and one k-point, which can make like atoms differ, it has 67% on O6 (mostly p) and 9% on O9 (mostly p), and 4% on the half of the atoms that is furthest from the defect.", "bonds_and_near_distances_that_change_most_Å_from_0_to_-1": ["O6–Ga1 2.066 → 1.885", "O6–Ca1 2.321 → 2.200", "Ga1–O10 1.961 → 2.080", "Ga2–O6 1.909 → 1.796", "O7–Ga3 2.096 → 2.031", "Ga2–O8 1.813 → 1.866"], "columns": "atom | place at x = 0, in Å from the defect's middle | move to x = 1, in Å | moments at x = 0 and 1, in μB | Bader charges likewise", "nearest_atoms": ["Ca1 | 0.00 0.00 0.00 | 0.01 -0.03 -0.03 | 0.01 0.00 | 1.59 1.58", "O1 | -2.11 -0.04 -0.36 | -0.01 0.01 0.02 | 0.01 0.00 | -1.36 -1.37", "O2 | 0.50 1.74 -1.22 | 0.01 0.00 -0.01 | 0.00 0.00 | -1.36 -1.37", "O3 | 2.08 -0.06 0.84 | 0.00 0.02 0.02 | 0.00 0.00 | -1.37 -1.37", "O4 | -0.11 1.66 1.53 | 0.00 0.00 0.00 | 0.00 0.00 | -1.36 -1.36", "O5 | -0.11 -1.74 1.51 | 0.00 0.01 0.02 | 0.00 0.00 | -1.36 -1.36", "O6 | 0.41 -1.86 -1.32 | 0.09 0.05 0.10 | 0.80 0.00 | -0.81 -1.37", "Ga1 | 0.00 -3.21 0.19 | 0.03 0.10 -0.13 | 0.01 0.00 | 2.05 2.05", "Ga2 | -0.16 -1.59 -3.12 | 0.07 -0.02 0.21 | 0.01 0.00 | 1.97 1.97", "O7 | 1.93 -3.11 0.73 | 0.02 -0.02 0.03 | 0.01 0.00 | -1.35 -1.35", "O8 | 1.27 -1.55 -4.24 | -0.01 0.00 0.04 | 0.00 0.00 | -1.34 -1.35", "O9 | 2.76 -3.05 -2.32 | 0.09 -0.04 -0.03 | 0.05 0.00 | -1.32 -1.34", "O10 | -0.14 -4.66 1.51 | 0.00 0.02 -0.04 | 0.00 0.00 | -1.35 -1.35", "Ga3 | 1.79 -4.61 2.18 | -0.02 0.02 -0.03 | 0.00 0.00 | 2.05 2.05"]}, "curves_in_HSE06": {"columns": "x | Q in u½Å | the cell's energy in eV above its own minimum, of Ca_Ga(0) | of Ca_Ga(-1). Brackets mark a point that the curve leaves out, as one charge's electrons are changing their state there or before it, and a dash one that wasn't obtained.", "points": ["-1.86 | -5.19 | 2.601 | 6.892", "-1.36 | -3.79 | 1.397 | 4.931", "-0.89 | -2.47 | 0.598 | 3.301", "-0.44 | -1.21 | 0.145 | 2.002", "0.00 | 0.00 | 0.000 | 1.018", "0.25 | 0.70 | 0.047 | 0.589", "0.50 | 1.39 | 0.180 | 0.269", "0.75 | 2.09 | 0.364 | 0.069", "1.00 | 2.79 | (0.505) | 0.000", "1.36 | 3.79 | (0.704) | 0.152", "1.71 | 4.76 | – | 0.615", "2.05 | 5.72 | – | 1.415", "2.40 | 6.71 | – | 2.615"]}, "host_crystal": {"primitive_cell_Å": ["0.0000 3.0398 0.0000", "-1.3888 0.0000 5.6410", "6.1283 -1.5199 0.0022"], "supercell_matrix": [[-2, -2, -1], [-4, 1, 0], [1, -1, -2]], "nearest_image_Å": 12.6, "means_over_directions_in_r²SCAN": {"optical_permittivity": 3.78, "static_permittivity": 11.0, "mean_longitudinal_optical_phonon_meV": 80}, "masses_of_one_band_and_valley_in_HSE06": {"electron": {"density_of_states": 0.27, "harmonic_mean": 0.27}, "hole": {"density_of_states": 3.7, "harmonic_mean": 3.6}}}, "notes_on_the_results": {"notes_with_values_in_HSE06_unless_they_name_another_method": ["In DD-r²SCAN the carrier changes its orbital on the defect between the minima. The curves keep to one orbital, so barriers beyond that change are less sure."]}, "run_times": ["HSE06 relaxation and search for lower electronic states in our DFT code, 3 runs (170 atoms): 20 to 30 s each on one H100.", "HSE06 in our DFT code: both charges' relaxations, the points of both curves, and the searches for lower electronic states (170 atoms): 202 s on one H100.", "HSE06 relaxation of the perfect supercell, and band edges in the primitive cell, in our DFT code (170 atoms): 19 s on one H200.", "HSE06 electron–phonon couplings with the band edges in our DFT code (170 atoms): 176 s on one H100.", "DD-r²SCAN in our DFT code: both charges' relaxations, the points of both curves, and the searches for lower electronic states (170 atoms): 287 s on one H100.", "DD-r²SCAN relaxation of the perfect supercell, and band edges in the primitive cell, in our DFT code (170 atoms): 17 s on one H200.", "HISS in our DFT code: both charges' relaxations, the points of both curves, and the searches for lower electronic states (170 atoms): 278 s on one H100.", "HISS relaxation of the perfect supercell, and band edges in the primitive cell, in our DFT code (170 atoms): 51 s on one H200.", "r²SCAN in our DFT code: both charges' relaxations, the points of both curves, and the searches for lower electronic states (170 atoms): 932 s on 32 vCPUs (AMD EPYC 9755).", "r²SCAN relaxation of the perfect supercell, and band edges in the primitive cell, in our DFT code (170 atoms): 20 s on 32 vCPUs (AMD EPYC)."]}